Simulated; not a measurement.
{"formula": "Y6ScIn5", "space_group": "Immm", "property": "magnetic ground state among collinear orders", "method": {"name": "r²SCAN", "program": "dft", "known_error": "On metals with no moment on V to Ni or in an f shell in our tests, it told rightly whether a magnet has a net moment or is an antiferromagnet in 4 of 7, gave moments to 7 of 18 that have no magnetic order, and made weak magnets' moments several times too large. Its competing phases and elements may have used any of our builds. Put on one zero, their energies agreed within 0.13 meV per atom in nine of ten, but about one magnetic run in fifty ended in another state."}, "notes": ["The moments are spins alone, and a site's is that within a sphere whose radius is about 0.4 of its atom's shortest bond.", "A label such as Y1 counts that element's sites, in the structure's order.", "r²SCAN can give a metal moments that are too large, or that the real one lacks, and can choose the wrong order."], "caution": "Some of these results are doubtful; see the notes after them.", "structure": {"cell": {"a": 5.236, "b": 7.776, "c": 15.87}, "sites": [["Y", "4g", 0, 0.265, 0], ["Y", "8l", 0, 0.244, 0.3299], ["Sc", "2b", 0, 0.5, 0.5], ["In", "2c", 0.5, 0.5, 0], ["In", "4i", 0, 0, 0.1506], ["In", "4j", 0.5, 0, 0.3312]], "relaxed_in": "r²SCAN", "starting_structure": "a calculated one from the Alexandria database"}, "values": {"magnetic_order": "antiferromagnetic", "kind_of_order_is_decided_in_this_method": false, "net_moment_μB_per_formula_unit": 0.0, "site_moments_μB": {"Y1": [0.2, -0.2, 0.0], "Y2": [0.14, -0.14, 0.11, -0.11], "Sc": [0.87, -0.87], "In1": [0.05, -0.05], "In2": [0.05, -0.05, 0.0]}, "list_of_orders": [{"order": "parallel spins", "energy_meV_per_magnetic_atom": 0}, {"order": "the ground state's order (spins opposed in half of the Sc–Sc pairs at 5.23 Å, none at 7.78 Å and 1/4 at 9.22 Å)", "energy_meV_per_magnetic_atom": 0.4}, {"order": "spins opposed in all of the Sc–Sc pairs at 5.23 Å, none at 7.78 Å and half at 9.22 Å", "energy_meV_per_magnetic_atom": 10.9}, {"order": "spins opposed in none of the Sc–Sc pairs at 5.23 Å, all at 7.78 Å and half at 9.22 Å", "energy_meV_per_magnetic_atom": 24}]}, "ground_state": {"method": "r²SCAN", "program": "dft", "energy_above_hull_meV_per_atom": 67}, "notes_on_the_results": {"notes": ["By their coarse meshes of k-points, the list's energies can be several meV off.", "The magnetic order is undecided, since the lowest states are too close to rank with confidence. One of them has a net moment of 3.1 μB per formula unit, and the values are for another. Spins are opposed in half of the Sc–Sc pairs at 5.24 Å. The spins form (101) layers 5.0 Å apart, two up and two down.", "This is the lowest state found from seven collinear starts. The list's distances and energies, per Sc, are from rougher runs with fewer k-points, on the structure relaxed from parallel spins. With the two compared states relaxed and with the full k-points, this state lies 3.3 meV per Sc below parallel spins. The list leaves out further states, from +25 up.", "In its magnetic order, a distortion shifts atoms by up to 0.06 Å, which is averaged out in the structure that is given."]}}